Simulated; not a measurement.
{"formula": "Cs2RuBr6", "space_group": "Fm-3m", "property": "relaxed structure and formation energy", "method": {"name": "r²SCAN+rVV10", "program": "dft"}, "notes": ["A learned potential took the relaxation's first steps, and DFT finished it. No distortion of lower symmetry was looked for, except any that an order of spins or orbitals brings, so the crystal may be unstable against one.", "The hull is built from a list of measured and predicted phases of these elements, in the same method. Most of those were relaxed by a learned potential and then loosely by DFT, which in a few left the potential's cell as it was.", "In our tests the cohesive energies of 22 transition metals missed by 0.4 eV per atom on average, and a compound carries its elements' errors in proportion.", "The formation energy is relative to bcc Cs, hcp Ru and solid Br₂.", "Our list of phases has no other structure of this formula, so none was compared.", "Its gap is called direct or indirect in the zone of the magnetic cell, which is twice as large as the crystal's primitive cell and folds its bands.", "Without a U, the gap in r²SCAN+rVV10 of a compound with moments on an open d shell can be several times too narrow.", "The calculation leaves out spin–orbit coupling, which is strong on Ru, and can change or remove the moments, and with them the order and any gap.", "r²SCAN+rVV10 can choose the wrong magnetic order, or give one to a crystal that really has none."], "caution": "Some of these results are doubtful; see the notes after them.", "values": {"formation_energy_eV_per_atom": -1.218, "energy_above_hull_meV_per_atom": 0, "cohesive_energy_eV_per_atom": 3.12, "band_gap_eV": 0.31, "gap_is_direct": true, "least_direct_gap_eV": 0.31, "density_g_per_cm3": 4.76, "volume_Å3_per_atom": 32.82, "magnetic_order": "antiferromagnetic", "kind_of_order_is_decided_in_this_method": true, "net_moment_μB_per_formula_unit": 0.0, "dimensions_of_bonding": 3, "is_polar": false, "nearest_neighbours_Å": {"Ru–Br": 2.5, "Cs–Br": 3.74}, "neighbours": {"Cs": "12 Br at 3.74 Å [CsBr₁₂ cuboctahedron]", "Ru": "6 Br at 2.50 Å [RuBr₆ octahedron]", "Br": "1 Ru at 2.50 Å and 4 Cs at 3.74 Å"}, "lowest_mixture_of_other_formulas": [{"formula": "Cs3Ru2Br9", "space_group": "P6_3/mmc", "share_of_atoms": 0.778, "formation_energy_eV_per_atom": -1.173, "structure_is_by_analogy": true}, {"formula": "CsBr3", "space_group": "Pnma", "share_of_atoms": 0.222, "formation_energy_eV_per_atom": -1.102, "structure_is_from": "the Materials Project"}], "energy_above_that_mixture_meV_per_atom": -60}, "structure": {"cell": {"a": 10.572}, "sites": [["Cs", "8c", 0.25, 0.25, 0.25], ["Ru", "4a", 0, 0, 0], ["Br", "24e", 0.2365, 0, 0]], "relaxed_in": "r²SCAN+rVV10", "before_relaxation": {"source": "a calculated one, made by putting other elements into a structure from the Materials Project or the Crystallography Open Database and relaxing it with the learned potential PET-OMat", "space_group": "Fm-3m", "cell": {"a": 11.006}, "sites": [["Cs", "8c", 0.25, 0.25, 0.25], ["Ru", "4a", 0, 0, 0], ["Br", "24e", 0.2282, 0, 0]]}}, "notes_on_the_results": {"notes": ["The relaxed crystal is itself among the listed phases, one from Alexandria.", "The starting structure's symmetry leaves electrons in a partly filled degenerate level, so strains that split it were tried too, and led to this state.", "A distortion to a lower symmetry strains the crystal by up to 1.3% and shifts atoms by up to 0.02 Å, which is averaged out in the structure that is given."], "on_the_method": {"known_error": "On compounds with a large volume per atom in our tests, it missed measured formation enthalpies by 0.06 eV per atom and volumes by 1.7% on average. Its competing phases and elements may have used any of our builds. Put on one zero, their energies agreed within 0.13 meV per atom in nine of ten, but about one magnetic run in fifty ended in another state."}}, "run_times": {"relaxation_and_ground_state": ["r²SCAN+rVV10 single point, 8 runs (9 atoms, spin-polarised): from 18 s (5×5×5 k-mesh, light settings) to 33 s (5×5×5 k-mesh) on 4 vCPUs, summing to 3.3 min.", "r²SCAN+rVV10 single point, 2 runs (18 atoms, spin-polarised, light settings): 18 s (32 k-points) and 19 s (64 k-points) on 16 vCPUs.", "r²SCAN+rVV10 relaxation (9 atoms, 5×5×5 k-mesh, spin-polarised, 4 steps): 31 s on 16 vCPUs (AMD EPYC).", "r²SCAN+rVV10 single point, 5 runs (9 atoms): from 4 s (5×5×5 k-mesh, light settings) to 14 s (4×4×4 k-mesh, spin-polarised, light settings) on 4 vCPUs, summing to 43 s.", "r²SCAN+rVV10 single point, 4 runs (18 atoms, spin-polarised): from 8 s to 12 s (both of those: 64 k-points) on 16 vCPUs (AMD EPYC), summing to 41 s.", "r²SCAN+rVV10 relaxation, 3 runs (spin-polarised): from 11 s (9 atoms, 4×4×4 k-mesh, 6 steps) to 46 s (18 atoms, 32 k-points, 6 steps) on 16 vCPUs, summing to 70 s.", "r²SCAN+rVV10 single point with band energies, 2 runs (18 atoms, 64 k-points, spin-polarised): 23 s (bands at 28 k-points) and 2.1 min (bands at 80 k-points) on 16 vCPUs.", "Together these used 1.7 vCPU-hours."]}}